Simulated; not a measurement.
{"formula": "Bi2CoSbO8", "space_group": "Cmmm", "property": "band gap", "method": {"name": "HSE06, without phonons or spin–orbit coupling", "program": "dft", "known_error": "In our tests HSE06 left no gap in two magnets that are measured to have one of about 1 eV or more."}, "notes": ["The calculation keeps the crystal's symmetry, so it could miss a gap that needs orbitals or charges to order, or atoms to pair.", "The remaining notes are on the crystal's structure and ground state.", "r²SCAN+U can choose the wrong magnetic order, or give one to a crystal that really has none."], "caution": "The crystal's structure or ground state is in some doubt; see the notes after the results.", "values": {"band_gap_eV": 0.0, "sizes_of_the_largest_moments_within_atomic_spheres_μB": {"Co": 2.6}}, "structure": {"cell": {"a": 6.785, "b": 6.803, "c": 6.682}, "sites": [["Bi", "4k", 0, 0, 0.2446], ["Co", "2b", 0.5, 0, 0], ["Sb", "2c", 0.5, 0, 0.5], ["O", "4g", 0.205, 0, 0], ["O", "4h", 0.2042, 0, 0.5], ["O", "8n", 0, 0.3157, 0.2668]], "relaxed_in": "r²SCAN+U (U = 2.3 eV on Co)", "starting_structure": "a calculated one from the Alexandria database"}, "ground_state": {"method": "r²SCAN+U", "program": "dft", "energy_above_hull_meV_per_atom": 90, "band_gap_eV": 0.0, "band_gap_with_spin_orbit_eV": 0.0, "magnetic_order": "antiferromagnetic", "kind_of_order_is_decided_in_this_method": false}, "notes_on_the_results": {"notes": ["The remaining notes are on the crystal's structure and ground state.", "The magnetic order is undecided, since the lowest states are too close to rank with confidence.", "The crystal comes out as a metal with its U, which suits insulators: a U favours moments, and an order of charges or orbitals that would open a gap can be missed."]}, "run_times": {"this_property": ["HSE06 single point with band energies, 2 runs (24 atoms, 50 k-points, bands at 8 k-points, spin-polarised): 76 to 87 s each on 16 vCPUs (AMD EPYC).", "PBEsol+U single point, 2 runs (24 atoms, 16 k-points, spin-polarised): 7 to 14 s each on 4 vCPUs (AMD EPYC).", "PBEsol+U search for the lowest filling of the orbitals (24 atoms, 16 k-points, spin-polarised, light settings): 47 s on 4 vCPUs (AMD EPYC).", "Together these used 48 vCPU-minutes."]}}